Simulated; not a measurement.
{"formula": "La5SnSi2", "space_group": "I4/mcm", "property": "magnetic moments under pressure", "method": {"name": "r²SCAN, from cells of slightly less and more volume with the shape and atoms relaxed, at 0 K", "program": "dft", "known_error": "In our tests of r²SCAN on three strongly magnetic metals, the net moment's fall with pressure was within 12% of the measured one in two of them, but three times too small in YFe₂, and in 29 crystals whose d ln m/d ln V was 1 or more, another meta-GGA found no magnetic order in half, and typically differed by a factor of two in the rest."}, "notes": ["The values leave out spin–orbit coupling.", "The remaining notes are on the crystal's structure and ground state.", "r²SCAN can give a metal moments that are too large, or that the real one lacks, and can choose the wrong order."], "structure": {"cell": {"a": 8.139, "c": 14.703}, "sites": [["La", "4c", 0, 0, 0], ["La", "16l", 0.1757, 0.6757, 0.1402], ["Sn", "4a", 0, 0, 0.25], ["Si", "8h", 0.3877, 0.8877, 0]], "relaxed_in": "r²SCAN", "starting_structure": "a calculated one from the Alexandria database"}, "values": {"log_moment_slope_with_log_volume": 1.45, "hydrostatic_bulk_modulus_GPa": 46.6}, "ground_state": {"method": "r²SCAN", "program": "dft", "energy_above_hull_meV_per_atom": 0, "magnetic_order": "ferromagnetic"}, "notes_on_the_results": {"notes": ["With 2% less and more volume (steps of 0.02 in ln V), and the shape and atoms relaxed, in the same magnetic order, the pressure changes by +0.97 and −0.90 GPa, which is a bulk modulus of 46.6 GPa. Each 1% of volume changes a by 0.17% and c by 0.65%.", "The integral of the spin density's size, which is 0.29 μB per atom, changes by −2.78% when squeezed and by +3.01% when stretched, so d ln m/d ln V is 1.45. The net moment changes by −0.023 and +0.031 μB per formula unit."]}, "run_times": {"this_property": ["r²SCAN relaxation in a fixed cell, 5 runs (16 atoms, 200 k-points, spin-polarised): from 52 s (2 steps) to 1.8 min (4 steps) on 16 vCPUs (Intel Xeon), summing to 6.5 min."]}}